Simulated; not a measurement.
{"formula": "LiSrBO3", "space_group": "P2_1/c", "property": "effective masses", "method": {"name": "r²SCAN without spin–orbit coupling or phonons, as the bare bands' conductivity masses, averaged over each edge's carriers at 300 K", "program": "The DFT code and BoltzTraP2 26.3.1", "known_error": "We have no test on bands as narrow as its holes', whose masses depend strongly on the functional, and whose real carriers often hop as small polarons, while in our tests the electrons' masses of 12 semiconductors were 8% off HSE06's."}, "notes": ["A carrier's mass is the harmonic mean over directions.", "The distance to the next band is the least at one k-point, among the states within 0.1 eV of the edge.", "Coordinates of k are in the reciprocal axes of the conventional cell.", "The remaining notes are on the crystal's structure and ground state.", "The gap in r²SCAN is typically 20 to 30% too narrow, by our tests."], "structure": {"cell": {"a": 6.478, "b": 6.699, "c": 7.682, "beta": 122.64}, "sites": [["Li", "4e", 0.0915, 0.0918, 0.1937], ["Sr", "4e", 0.3347, 0.6238, 0.135], ["B", "4e", 0.2359, 0.135, 0.9256], ["O", "4e", 0.0582, 0.1123, 0.7168], ["O", "4e", 0.2574, 0.5098, 0.5621], ["O", "4e", 0.3851, 0.1997, 0.4924]], "relaxed_in": "r²SCAN", "starting_structure": "a measured one from the Crystallography Open Database"}, "values": {"electron_mass_mₑ": 0.57, "electron_masses_by_direction_mₑ": {"at 4° from a": 0.51, "along b": 0.58, "at 4° from the normal to the ab plane": 0.62}, "electron_density_of_states_mass_mₑ": 0.56, "effective_density_of_conduction_states_at_300_K_per_cm3": 1.1e+19, "conduction_bottom_at": "Γ", "distance_to_the_next_conduction_band_eV": 0.99, "hole_mass_mₑ": 3.5, "hole_masses_by_direction_mₑ": {"at 7° from the normal to the ab plane": 2.3, "along b": 3.0, "at 7° from a": 12}, "hole_density_of_states_mass_mₑ": 4.4, "effective_density_of_valence_states_at_300_K_per_cm3": 2.3e+20, "valence_top_at": "zone-boundary point k = (0.5, 0, 0)", "distance_to_the_next_valence_band_eV": 0.0}, "ground_state": {"method": "r²SCAN", "program": "dft", "energy_above_hull_meV_per_atom": 0, "magnetic_order": "none"}, "run_times": {"this_property": ["r²SCAN single point with band energies, 5 runs (24 atoms, 36 k-points): from 7 s (bands at 64 k-points) to 18 s (bands at 292 k-points) on 16 vCPUs (AMD EPYC), summing to 71 s.", "BoltzTraP2, band interpolation and Boltzmann transport (24 atoms, 5 bands, 572 irreducible k-points): 5 s on 4 vCPUs (Intel Xeon).", "Together these used 19 vCPU-minutes."]}}